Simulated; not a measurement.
{"formula": "C8H8Ag2N6O7S", "space_group": "Cc", "property": "spin–orbit splittings at the band edges", "method": {"name": "r²SCAN with spin–orbit coupling", "program": "dft", "known_error": "In our tests on 11 semiconductors with no atom heavier than tellurium, r²SCAN's split-off energies were typically 5% under the measured ones (in Carrier and Wei, arXiv:cond-mat/0403409), while its gaps are usually too narrow, and its spin splittings have had only one test against measurement (Sakano et al., arXiv:1205.3005)."}, "notes": ["The bands, and so the gap, were made self-consistent with spin–orbit coupling, with no atom moved.", "Coordinates of k are in the reciprocal axes of the conventional cell.", "The remaining notes are on the crystal's structure and ground state.", "r²SCAN+rVV10 puts Cu's and Ag's filled d levels too high, so such a compound's gap is typically 0.6 to 1.1 eV too narrow, and can close."], "structure": {"cell": {"a": 8.488, "b": 22.544, "c": 7.637, "beta": 105.38}, "sites": [["Ag", "4a", 0, 0.0062, 0], ["Ag", "4a", 0.0455, 0.3281, 0.6696], ["C", "4a", 0.1945, 0.1048, 0.6722], ["C", "4a", 0.2502, 0.3059, 0.3722], ["C", "4a", 0.3051, 0.137, 0.805], ["C", "4a", 0.3102, 0.2352, 0.5929], ["C", "4a", 0.3001, 0.0188, 0.817], ["C", "4a", 0.3412, 0.2759, 0.2746], ["C", "4a", 0.4011, 0.2042, 0.495], ["C", "4a", 0.4062, 0.0515, 0.952], ["O", "4a", 0.0527, 0.1731, 0.2805], ["O", "4a", 0.0926, 0.4322, 0.1321], ["O", "4a", 0.1433, 0.1129, 0.1071], ["O", "4a", 0.1807, 0.5012, 0.3341], ["O", "4a", 0.254, 0.3634, 0.92], ["O", "4a", 0.3529, 0.4419, 0.2573], ["O", "4a", 0.4492, 0.4155, 0.7259], ["N", "4a", 0.0498, 0.1245, 0.204], ["N", "4a", 0.1949, 0.0456, 0.6775], ["N", "4a", 0.2069, 0.4589, 0.2411], ["N", "4a", 0.2335, 0.2855, 0.5301], ["N", "4a", 0.4148, 0.2246, 0.3364], ["N", "4a", 0.4105, 0.1105, 0.9445], ["H", "4a", -0.011, 0.47, 0.5668], ["H", "4a", 0.1052, 0.1266, 0.5631], ["H", "4a", 0.1887, 0.3471, 0.3222], ["H", "4a", 0.212, 0.3934, 0.9873], ["H", "4a", 0.3255, 0.3842, 0.8582], ["H", "4a", 0.3006, 0.0293, 0.319], ["H", "4a", 0.3538, 0.2932, 0.1466], ["H", "4a", 0.463, 0.1629, 0.5442], ["S", "4a", 0.3005, 0.2152, 0.8129]], "relaxed_in": "r²SCAN+rVV10", "starting_structure": "a measured one from the Crystallography Open Database"}, "values": {"r²SCAN_gap_without_the_coupling_eV": 2.08, "r²SCAN_gap_with_the_coupling_eV": 2.05, "valence_top_at": "near k = (0.63, 0.04, −0.46)", "conduction_bottom_at": "near k = (0.42, 0.92, −0.38)", "valence_spin_splitting_meV": 8, "conduction_spin_splitting_meV": 4}, "ground_state": {"method": "r²SCAN+rVV10", "program": "dft", "energy_above_hull_meV_per_atom": 498, "magnetic_order": "none"}, "notes_on_the_results": {"notes": ["Without the coupling, neither edge is a threefold level that lies clear of the other bands, so no split-off energy is given.", "Spins at the valence edge: the band's two branches lie 7.5 meV apart. The edge lies 0.169 Å⁻¹ from the zone-boundary point k = (0.5, 0.5, −0.5), where time reversal makes them meet, and 16 meV higher than the band there. That is more than the splitting, so the edge has been moved by something else, and no linear coefficient describes it. Close to that point the band's branches part by 2αk, with α of 0.10 eV Å roughly along [2 0 1], under 0.05 along [1 1 −3], and next to nothing at right angles to both, which doesn't count as the edge's.", "Spins at the conduction edge: the band's two branches lie 3.5 meV apart. The edge lies 0.159 Å⁻¹ from the zone-boundary point k = (0.5, 0.5, −0.5), where time reversal makes them meet, and 8.3 meV lower than the band there. That is more than the splitting, so the edge has been moved by something else, and no linear coefficient describes it.", "The remaining notes are on the crystal's structure and ground state.", "Its volume ends 5% smaller than in the measured structure from which it began. The calculation leaves out thermal and zero-point expansion."]}, "run_times": {"this_property": ["r²SCAN single point, 2 runs (64 atoms): 16 s (15 k-points) and 39 s (60 k-points) on 16 vCPUs (AMD EPYC).", "r²SCAN single point with band energies, 3 runs (64 atoms, 15 k-points): from 29 s (bands at 15 k-points) to 55 s (bands at 59 k-points) on 16 vCPUs (AMD EPYC), summing to 2.1 min.", "r²SCAN+SOC single point with band energies (64 atoms, 15 k-points, with a search for the band edges over many further k-points): 4.6 min on 16 vCPUs (AMD EPYC).", "Together these used 2.0 vCPU-hours."]}}